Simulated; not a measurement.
{"formula": "Mg2Ge", "space_group": "Fm-3m", "property": "the gap, split-off energies, and Rashba and valley splittings of an insulator", "method": {"name": "a study of the band edges with spin–orbit coupling, starting from the crystal as relaxed in r²SCAN", "program": "dft", "settings": {"functional": "r2SCAN"}, "run_in": "r²SCAN with spin–orbit coupling", "as_run": ["The DFT code calculated the crystal again in r²SCAN with spin–orbit coupling, self-consistently and with no atom moved."], "in_general": "The DFT code finds the band edges self-consistently with spin–orbit coupling, on the ground state's structure. A Rashba or other linear coefficient is half the slope at which the spins' branches part, from where time reversal joins them. In r²SCAN, split-off energies lie typically 5% under the measurements in Carrier and Wei (arXiv:cond-mat/0403409). One giant Rashba splitting matches Sakano's photoemission (arXiv:1205.3005). The gaps are too narrow. The DFT code gives the levels and spins. Our own scripts take their differences and slopes, and take the crystal field out of a split-off energy by Hopfield's model."}, "notes": ["The DFT code calculated the crystal again in r²SCAN with spin–orbit coupling, self-consistently and with no atom moved.", "The crystal has an inversion, which with time reversal keeps every level twofold, so no band's spins are split."], "values": {"band_gap_with_spin–orbit_coupling_in_r²SCAN_in_eV": 0.37, "split-off_energy_of_the_valence_edge_in_r²SCAN_in_eV": 0.191, "spin_splitting_at_the_valence_edge_in_r²SCAN_in_meV": 0, "linear_coefficient_of_the_valence_edge's_spin_splitting_in_r²SCAN_in_eV_Å": 0, "share_of_Rashba's_pattern_in_the_valence_edge's_spins_in_r²SCAN_in_%": 0, "share_of_the_valence_edge's_spins_on_one_axis_in_r²SCAN_in_%": null, "overall_share_of_the_valence_edge's_spins_on_one_axis_in_r²SCAN_in_%": null, "split-off_energy_of_the_conduction_edge_in_r²SCAN_in_eV": null, "spin_splitting_at_the_conduction_edge_in_r²SCAN_in_meV": 0, "linear_coefficient_of_the_conduction_edge's_spin_splitting_in_r²SCAN_in_eV_Å": 0, "share_of_Rashba's_pattern_in_the_conduction_edge's_spins_in_r²SCAN_in_%": 0, "share_of_the_conduction_edge's_spins_on_one_axis_in_r²SCAN_in_%": null, "overall_share_of_the_conduction_edge's_spins_on_one_axis_in_r²SCAN_in_%": null, "valley_splitting_of_the_valence_edge_in_r²SCAN_in_meV": 0}, "structure": {"cell": {"a": 6.367}, "sites": [["Mg", "8c", 0.25, 0.25, 0.25], ["Ge", "4a", 0, 0, 0]], "relaxed_in": "r²SCAN", "starting_structure": "a measured one from the Crystallography Open Database"}, "notes_on_the_results": {"notes": ["Band gap with the coupling: 0.37 eV, indirect, from Γ to X, against 0.44 eV without it.", "Without the coupling, the valence edge at Γ is a threefold level. With it, the edge there is fourfold, counting spins, and a twofold level lies 191 meV lower, which is the split-off energy.", "Without the coupling, the conduction edge isn't a threefold level that lies clear of the other bands, so it gets no split-off energy."]}, "run_times": {"this_calculation": ["r²SCAN+SOC single point with band energies (3 atoms, 6×6×6 k-mesh, with a search for the band edges over many further k-points): 14 s on 4 vCPUs (Intel Xeon)."]}}